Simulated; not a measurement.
{"material": "amorphous Si₆₉B₃₁ oxide", "family": "silicate glasses and oxynitrides", "design": {"base": "Si", "second": "B", "second_percent": 31, "third": null, "third_percent": 0, "fourth": null, "fourth_percent": 0, "nitrogen": 0}, "nominal_atomic_percent": {"B": 10.9, "O": 64.85, "Si": 24.25}, "method": "One cell of this glass, which learned potentials quenched from the melt and DFT then relaxed. One cell's values scatter about the glass's. Springs kept the hot anions from pairing. So fast a quench leaves more disorder than a real glass has, and the composition may really crystallise or unmix. VASP then calculated the cells in r²SCAN+rVV10 at one k-point, without spin. A cell counts as relaxed if no force is over 0.15 eV/Å. A learned potential proposes how the ions follow a strain or a field, and directions in which it slides are pinned. That can leave one cell's modulus a fifth too high. The moduli are Voigt's averages, an upper bound. Neighbours are counted within 1.32 times the cation's usual distance to its three nearest anions, and their means are over the cations. The mean bond length averages each kind of bond's median. The formation energy is from the elements' crystals and molecules, whose runs had their own cutoff and k-meshes, with no correction. The electrons' responses are plain r²SCAN's. The spectrum is of independent electrons on a finer mesh, with the empty bands raised by HSE06's shift. Tauc's line is fitted where α is 30,000 to 200,000 per cm, and no gap is given where it ends well below the cells' lowest transitions. The index is at 633 nm, from ε∞ in a finite field, with that spectrum's dispersion.", "check_against_measurements": {"summary": "Against measurements on dense films and bulk glasses of oxides and oxynitrides, this method's mean error, and its root-mean-square error in a change, were: density 1% low and 5% (45 cases); Young's modulus 18% low and 21% (29 cases); index 1% high and 3% (34 cases); dielectric constant κ 3% low and 37% (76 cases); Tauc gap 13% low and 23% (31 cases, and 1 with no value). Over amorphous materials of all sorts, they were 1% high and 2% for 50 bond lengths, and 1% high and 13% for 53 coordination numbers. No formation energy or thermal conductivity was compared.", "properties": {"density": {"bar": "met", "least_change_taken_as_resolved": "12%"}, "Young's modulus": {"bar": "missed, with an error in a change of 21% (23% among films), against a bar of 11% and 64% for predicting no change", "least_change_taken_as_resolved": "26%"}, "refractive index": {"bar": "missed, with an error in a change of 4.1% among films, against a bar of 3.5% and 19% for predicting no change", "least_change_taken_as_resolved": "7%"}, "dielectric constant κ": {"bar": "missed, with an error in a change of 37% (45% among films), against a bar of 15% and 90% for predicting no change", "least_change_taken_as_resolved": "57%"}, "Tauc gap": {"bar": "missed, with an error in a change of 23%, against a bar of 9% and 39% for predicting no change", "least_change_taken_as_resolved": "26%"}, "mean bond length": {"bar": "missed, with an error in a change of 2.7% among films, against a bar of 2% and 22% for predicting no change", "least_change_taken_as_resolved": "4%"}, "mean coordination number": {"bar": "missed, with an error in a change of 13% (15% among films), against a bar of 10% and 69% for predicting no change", "least_change_taken_as_resolved": "17%"}}}, "atoms_in_the_cell": {"B": 10, "O": 63, "Si": 24}, "density_g_per_cm3": 2.193, "youngs_modulus_gpa": 59.916, "mean_coordination": 3.706, "mean_bond_length_angstrom": 1.559, "formation_energy_ev_per_atom": -2.867, "bulk_modulus_gpa": 37.435, "shear_modulus_gpa": 24.292, "failures": [], "structure_from_the_learned_potential": {"cubic_cell_side_angstrom": 11.055, "positions_angstrom": {"B": [[3.266, 7.528, 0.333], [2.558, 1.43, 2.111], [6.829, 9.841, 5.628], [7.268, 4.051, 10.364], [5.426, 7.306, 10.851], [4.986, 6.204, 3.369], [0.607, 2.61, 1.222], [2.463, 7.945, 6.924], [0.068, 9.936, 10.853], [3.742, 1.935, 4.229]], "O": [[4.371, 6.68, 0.376], [0.785, 1.5, 6.142], [7.83, 9.306, 4.886], [0.115, 5.218, 9.738], [0.79, 4.017, 5.524], [2.562, 7.633, 10.249], [7.117, 10.876, 6.469], [5.112, 8.38, 10.046], [10.312, 2.507, 1.305], [10.146, 8.556, 5.94], [7.605, 8.825, 9.522], [1.225, 3.272, 0.188], [6.424, 0.571, 2.516], [10.144, 6.388, 7.559], [2.336, 8.832, 7.964], [9.278, 3.964, 4.706], [7.156, 3.782, 6.414], [9.825, 9.073, 3.296], [3.745, 2.493, 9.725], [1.453, 5.724, 0.908], [2.972, 2.573, 5.139], [5.668, 10.51, 8.673], [4.223, 3.512, 1.248], [5.089, 2.126, 4.315], [6.71, 6.98, 0.081], [9.972, 10.391, 10.288], [9.248, 2.096, 6.511], [9.96, 10.983, 5.145], [5.449, 6.982, 4.41], [0.188, 4.76, 3.036], [4.771, 4.134, 7.916], [1.373, 7.274, 6.448], [8.591, 8.538, 0.924], [6.38, 10.263, 0.253], [2.979, 8.275, 1.438], [1.264, 10.007, 10.158], [2.674, 4.802, 9.633], [5.656, 1.637, 0.132], [3.255, 1.131, 3.241], [8.004, 0.466, 8.857], [10.278, 6.902, 1.777], [6.62, 3.111, 2.336], [10.498, 6.211, 5.008], [1.317, 1.977, 2.205], [6.038, 1.873, 7.749], [3.656, 6.25, 3.065], [8.178, 1.175, 0.64], [2.3, 3.207, 7.565], [9.92, 1.873, 9.832], [5.548, 9.38, 5.544], [6.21, 4.46, 0.054], [3.702, 7.717, 6.39], [7.63, 1.979, 4.474], [1.326, 7.209, 3.141], [3.12, 1.182, 0.885], [0.207, 7.871, 9.286], [8.434, 3.736, 10.997], [9.053, 6.689, 10.001], [3.46, 8.695, 4.008], [10.385, 0.141, 7.793], [5.793, 5.427, 2.612], [7.182, 3.94, 9.007], [0.04, 9.345, 1.029]], "Si": [[6.191, 9.566, 9.86], [4.15, 2.225, 0.203], [1.387, 4.766, 10.631], [8.058, 7.759, 10.666], [4.567, 8.183, 5.105], [6.425, 1.927, 3.421], [1.711, 2.82, 6.103], [10.357, 0.91, 6.367], [5.687, 4.193, 1.567], [6.265, 3.474, 7.757], [6.677, 0.645, 0.905], [1.633, 8.625, 9.401], [8.298, 2.99, 5.542], [10.816, 7.132, 6.276], [3.385, 3.675, 8.678], [0.554, 6.113, 2.216], [10.715, 4.679, 4.58], [10.408, 6.511, 9.15], [2.855, 7.657, 2.927], [9.589, 0.435, 9.16], [9.445, 9.483, 4.81], [9.197, 2.341, 0.158], [6.705, 0.432, 7.901], [9.939, 8.492, 1.802]]}}, "structure_relaxed_by_dft": {"cubic_cell_side_angstrom": 11.066, "positions_angstrom": {"B": [[3.266, 7.514, 0.319], [2.567, 1.428, 2.11], [6.831, 9.856, 5.639], [7.277, 4.067, 10.374], [5.426, 7.301, 10.87], [4.987, 6.213, 3.381], [0.613, 2.619, 1.222], [2.456, 7.958, 6.928], [0.07, 9.942, 10.867], [3.751, 1.935, 4.237]], "O": [[4.369, 6.656, 0.363], [0.784, 1.507, 6.154], [7.837, 9.336, 4.889], [0.112, 5.222, 9.747], [0.802, 4.027, 5.526], [2.563, 7.628, 10.246], [7.114, 10.878, 6.501], [5.103, 8.4, 10.097], [10.326, 2.527, 1.3], [10.143, 8.556, 5.94], [7.595, 8.828, 9.532], [1.235, 3.284, 0.19], [6.437, 0.58, 2.525], [10.16, 6.39, 7.562], [2.32, 8.841, 7.971], [9.303, 3.954, 4.71], [7.173, 3.787, 6.417], [9.827, 9.08, 3.295], [3.761, 2.507, 9.733], [1.456, 5.739, 0.898], [2.973, 2.569, 5.145], [5.671, 10.534, 8.712], [4.228, 3.509, 1.249], [5.101, 2.13, 4.326], [6.716, 6.977, 0.077], [9.987, 10.408, 10.301], [9.255, 2.089, 6.525], [9.98, 10.989, 5.154], [5.447, 6.987, 4.427], [0.202, 4.764, 3.034], [4.775, 4.136, 7.909], [1.367, 7.281, 6.449], [8.604, 8.536, 0.915], [6.405, 10.273, 0.27], [2.988, 8.265, 1.427], [1.269, 10.012, 10.172], [2.675, 4.808, 9.631], [5.664, 1.633, 0.134], [3.275, 1.136, 3.236], [8.014, 0.467, 8.88], [10.288, 6.902, 1.778], [6.618, 3.119, 2.344], [10.51, 6.21, 5.006], [1.324, 1.978, 2.201], [6.06, 1.883, 7.77], [3.654, 6.262, 3.073], [8.187, 1.191, 0.642], [2.303, 3.206, 7.573], [9.937, 1.879, 9.844], [5.549, 9.396, 5.542], [6.221, 4.467, 0.062], [3.697, 7.733, 6.391], [7.645, 1.977, 4.482], [1.326, 7.219, 3.138], [3.126, 1.18, 0.877], [0.202, 7.873, 9.312], [8.448, 3.748, 11.0], [9.053, 6.691, 9.998], [3.469, 8.709, 4.001], [10.392, 0.138, 7.805], [5.787, 5.436, 2.615], [7.184, 3.966, 9.014], [0.037, 9.345, 1.03]], "Si": [[6.19, 9.578, 9.892], [4.158, 2.223, 0.201], [1.391, 4.774, 10.636], [8.061, 7.759, 10.672], [4.568, 8.199, 5.11], [6.436, 1.936, 3.431], [1.716, 2.825, 6.108], [10.37, 0.907, 6.377], [5.689, 4.202, 1.57], [6.279, 3.486, 7.762], [6.691, 0.65, 0.913], [1.63, 8.631, 9.413], [8.316, 2.988, 5.55], [10.824, 7.136, 6.273], [3.392, 3.681, 8.679], [0.559, 6.118, 2.212], [10.736, 4.679, 4.578], [10.414, 6.514, 9.156], [2.854, 7.67, 2.924], [9.601, 0.439, 9.175], [9.453, 9.494, 4.811], [9.208, 2.353, 0.157], [6.712, 0.434, 7.929], [9.948, 8.493, 1.804]]}}, "run_times": ["melt and quench on the learned potential PET-MAD-S 1.6, 4 runs (97 to 102 atoms): 2,838 to 7,088 s each on 4 vCPUs (AMD EPYC, Intel Xeon).", "r²SCAN+rVV10 relaxation in VASP, 6 runs (97 to 102 atoms): 223 to 1,832 s each on 16 vCPUs (AMD EPYC, Intel Xeon).", "r²SCAN response to a field in VASP, 4 runs (97 to 102 atoms): 559 to 1,445 s each on 16 vCPUs (AMD EPYC, Intel Xeon).", "r²SCAN response to a field in VASP (again, by damped steps, as the Born charges had missed their sum rule), 3 runs (97 to 102 atoms): 922 to 1,291 s each on 16 vCPUs (AMD EPYC, Intel Xeon).", "r²SCAN+rVV10 force constants in VASP, 4 runs (97 to 102 atoms): 431 to 1,774 s each on 16 vCPUs (AMD EPYC, Intel Xeon).", "r²SCAN+rVV10 elastic constants in VASP, 6 runs (97 to 102 atoms): 643 to 1,110 s each on 16 vCPUs (AMD EPYC, Intel Xeon).", "HSE06 levels in VASP, 4 runs (97 to 102 atoms): 81 to 156 s each on 16 vCPUs (AMD EPYC).", "r²SCAN optical spectrum in VASP, 4 runs (97 to 102 atoms): 395 to 621 s each on 16 vCPUs (AMD EPYC, Intel Xeon).", "melt and quench on the learned potential PET-MAD-S 1.6 (with VASP's single points, to correct its pressure), 2 runs (97 to 102 atoms): 2,573 to 3,877 s each on 4 vCPUs (Intel Xeon)."]}